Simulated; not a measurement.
{"film": "amorphous In–Ga–Zn oxide (In:Ga:Zn = 2:1:3)", "defect": "one H in an oxygen vacancy", "method": "Plane-wave PAW DFT in VASP 6.6.1, with the potentials In_d, Ga_d_GW, Zn, O and H, at 450 eV, in a periodic amorphous cell of about 72 metal atoms, made self-consistent at the one k-point (¼, ¼, ¼). Each run begins with a rough one in PBEsol, which in a charged cell gives a BRMIX warning, as it starts from neutral atoms. Every run is a single point at a structure that r²SCAN relaxed in our DFT code, in a cell that a learned potential had quenched. A defect's structure is a minimum from a search about one site. It needn't be the lowest there, nor its charge the stable one. The cell has one defect for about 100 O, and a uniform background cancels any charge. Its O are matched to the perfect film's by the least movement, which also names any vacant site, and a distance from the defect is from the nearest of that site and its H. r²SCAN and LAK are meta-GGAs, and HSE06 is a screened hybrid. A quadrupole coupling, as NMR sees it, is C_Q = eQV_zz/h, where V_zz is the largest principal value in size of the electric field gradient at the nucleus, with the atoms at rest and no spin. η is that tensor's asymmetry, from 0 to 1, and near 1 the sign of C_Q means little. Q is 2.85783 for ²H, −25.58 for ¹⁷O, 772 for ¹¹⁵In, 107 for ⁷¹Ga and 122 for ⁶⁷Zn, in mb (Pyykkö, Mol. Phys. 116, 1328, 2018), the last good to 8%. The cores are frozen, so their polarisation is left out. The atoms described are any H, any hydroxyl's O, the nearest metal to any H on metal and, where electrons are trapped, the nearby metal or pair of metals whose spheres gain most s electrons in r²SCAN. Beside an H, those must also match the metals that hold the electrons in our DFT code. If that leaves no O or no metal, the most changed one is added, which is that within 4 Å whose 1s level the defect moves most, up or down. In, Ga and Zn count as bonded to O within 2.65, 2.35 and 2.5 Å, and to H within 2.45, 2.2 and 2.25, and H to O within 1.3.", "film's_making": "The film is modelled by 7 cubic, periodic and stoichiometric cells of 162 atoms, with no surface and no hydrogen of their own. A learned potential cooled each from a melt, at 10 K/ps from 1,900 to 700 K, at no pressure. 3 more of this film's cells were dropped for beginning to crystallise. r²SCAN relaxed the cells to zero pressure, though a cube keeps a shear stress of about 1 GPa, and aged them: it put a vacancy (neutral, and +2) or a proton at each O, or a hydride beside each metal atom, relaxed, undid that and relaxed again, and kept any form that was over 0.04 eV lower with no O–O or metal–metal bond. A wider search can still find lower ones. A sputtered or ALD film isn't made so, and its structure may differ.", "known_errors": "Against PySCF's r²SCAN with all electrons in 11 small molecules, the gradients at In, Ga and Zn were on average 10 to 12% too small with the usual potentials, and 2 to 4% with semicore ones, which free the next s and p shells. With either they were about 4% too small at O, and 3% too large at H. In four cells of amorphous InGaZnO₄, semicore potentials raised In's by 10%, Ga's by 9% and Zn's by 4%. No value here is corrected for that. In five defects' cells with the usual potentials, a cutoff of 600 eV or four k-points moved an element's in r²SCAN by under 1% on average. No larger cell was tried, and no second code has repeated a film.", "lab_check": "Against seven measured couplings of Zn, Ga and O in crystalline oxides and hydroxides, r²SCAN's median miss was 20%, which misses our bar of 15%, LAK's 20% and HSE06's 18%. r²SCAN's were 20 to 26% too small at three Ga, 43% at the one Zn, and up to 17% too large at three O. With semicore potentials, which we tried afterwards, its median miss was 18%. We found none at In or H, or in a film.", "series": "Quadrupole couplings: single H atoms in oxygen vacancies in amorphous In–Ga–Zn oxide (In:Ga:Zn = 2:1:3)", "cell": {"name": "cell 6, site 119, from a later search", "atoms_with_no_defect": "In24 Ga12 Zn36 O90", "side_Å": 12.56, "film's_density_g/cm³": 6.06}, "charge": "−1", "hydrogen_is": "H on metal", "metals_about_the_vacant_site_in_the_perfect_film": "In3Zn", "atoms_within_4_Å_of_the_defect_or_described_below,_by_their_numbers_in_this_cell,_xyz_in_Å": "the vacant site: -2.44 -0.28 0.74; H 161: 0.00 0.00 0.00; Zn 52: 0.89 -1.41 -0.06; Zn 40: -0.53 0.58 1.60; In 10: -2.30 -1.67 -0.39; O 92: -2.16 0.66 2.66; Zn 39: 0.33 0.10 -2.15; In 20: -3.45 -1.09 2.61; O 93: 0.79 -0.94 2.06; O 79: -1.65 0.03 -1.80; O 72: 1.52 1.39 -1.34; O 141: -0.94 2.29 0.33; In 11: -2.64 1.71 -0.92; Zn 66: -5.19 -0.14 0.11; Ga 32: 0.75 2.75 -0.37; O 139: -5.01 0.31 2.01; O 87: 0.78 -1.88 -2.18; O 122: -4.65 -1.93 -0.39; O 136: -0.29 -2.98 0.20; O 80: -2.06 -2.72 2.64; Zn 63: -3.93 1.87 2.52; O 98: 2.88 -1.36 -0.23; O 140: -4.51 0.97 -1.46; O 119: -3.72 2.91 0.87; O 160: 0.57 1.46 3.11; In 23: 3.51 0.66 -0.32; In 17: 0.01 -2.88 2.38; O 118: 2.02 3.08 0.92; In 19: 2.87 -1.29 2.27; Zn 50: -4.88 -3.33 0.99; O 152: -2.28 -3.00 -2.10; Zn 53: 2.33 1.89 2.55; O 100: -4.89 -2.68 2.78", "about_this_form": ["A wider search in r²SCAN has since found a lower form at this site and charge.", "In r²SCAN this form's highest filled level lies over the conduction edge or within 0.3 eV of it, so in a larger cell the band may take its electrons.", "Its H is bonded as at charge +1, and metals nearby trap the two further electrons. Except in Ga-rich films with no In, such forms nearly always lie over their site's form at +1 in HSE06, even with the Fermi level at the conduction edge."], "nuclei": [{"nucleus": "²H of atom 161", "is": "an H on metal", "neighbours_(and_how_many_O_each_metal_has)": "Zn at 1.67 Å (4 O), Zn at 1.78 Å (4 O), Zn at 2.18 Å (4 O); nearest O at 2.40 and 2.44 Å", "C_Q_MHz": {"r²SCAN": 0.045, "LAK": 0.046, "HSE06": 0.048}, "η": {"r²SCAN": 0.81, "LAK": 0.81, "HSE06": 0.78}}, {"nucleus": "¹⁷O of atom 93", "is": "the most changed O within 4 Å", "neighbours_(and_how_many_O_each_metal_has)": "Zn at 2.07 Å (4 O), In at 2.12 Å (6 O), In at 2.12 Å (6 O), Zn at 2.18 Å (4 O), Zn at 2.40 Å (5 O)", "from_the_defect_Å": 2.4, "in_the_perfect_film": "Zn at 1.97 Å (4 O), Zn at 2.04 Å (5 O), In at 2.19 Å (6 O), In at 2.23 Å (6 O)", "moved_from_there_Å": 0.57, "in_the_perfect_film_in_r²SCAN": {"C_Q_MHz": -1.86, "η": 0.28}, "C_Q_MHz": {"r²SCAN": 2.55, "LAK": 2.45, "HSE06": 2.62}, "η": {"r²SCAN": 0.88, "LAK": 0.91, "HSE06": 0.87}}, {"nucleus": "⁶⁷Zn of atom 52", "is": "the nearest metal to an H on metal", "neighbours": "O at 1.98, 2.00, 2.17 and 2.18 Å; H at 1.67 Å; nearest metal Zn at 2.64 Å", "from_the_defect_Å": 1.67, "in_the_perfect_film": "O at 1.97, 1.97, 1.98 and 2.01 Å; nearest metal Zn at 2.71 Å", "moved_from_there_Å": 0.38, "in_the_perfect_film_in_r²SCAN": {"C_Q_MHz": 43.9, "η": 0.06}, "C_Q_MHz": {"r²SCAN": 11.6, "LAK": 12.0, "HSE06": 12.3}, "η": {"r²SCAN": 0.3, "LAK": 0.23, "HSE06": 0.25}}, {"nucleus": "¹¹⁵In of atom 10", "is": "a metal with a share of the trapped electrons", "neighbours": "O at 2.17, 2.31, 2.37 and 2.47 Å; nearest metal Zn at 3.21 Å", "from_the_defect_Å": 1.79, "in_the_perfect_film": "O at 2.05, 2.08, 2.21, 2.23 and 2.26 Å; nearest metal Zn at 3.29 Å", "moved_from_there_Å": 0.27, "s_electrons_gained_in_r²SCAN": 0.21, "in_the_perfect_film_in_r²SCAN": {"C_Q_MHz": -370, "η": 0.29}, "C_Q_MHz": {"r²SCAN": -298, "LAK": -315, "HSE06": -318}, "η": {"r²SCAN": 0.18, "LAK": 0.16, "HSE06": 0.17}}], "other_atoms_within_4_Å": {"columns": "the atom (and its neighbours), its distance from the defect in Å, C_Q in MHz in the perfect film in r²SCAN, the same here in r²SCAN, LAK and HSE06, and η here in r²SCAN", "rows": ["Zn 40 (4 O and 1 H, was 5 O) 1.78 -14.5 17.8 18.2 18.1 0.82", "O 92 (InZn3) 2.16 1.20 1.75 1.60 1.82 0.36", "Zn 39 (4 O and 1 H, was 4 O) 2.18 -16.9 -14.5 -14.7 -15.0 0.35", "In 20 (5 O, was 6 O) 2.28 -107 125 119 128 0.92", "O 79 (In2Zn2) 2.44 1.20 3.00 2.88 3.03 0.80", "O 72 (InGaZn2) 2.46 2.73 3.03 2.94 3.13 0.55", "O 141 (InGaZn2) 2.50 -2.48 -2.87 -2.76 -3.04 0.32", "In 11 (5 O, was 6 O) 2.60 -206 235 232 248 0.66", "Zn 66 (4 O) 2.82 19.8 19.2 19.6 19.7 0.58", "Ga 32 (4 O) 2.88 8.8 -10.1 -10.0 -10.4 0.88", "O 139 (InZn3) 2.93 2.82 2.35 2.13 2.44 0.90", "O 87 (InZn4) 2.98 -1.45 -1.28 -1.23 -1.34 0.38", "O 122 (InGaZn2) 2.98 2.06 -2.16 -2.07 -2.26 0.97", "O 136 (In3Zn) 3.00 2.61 -2.71 -2.48 -3.09 0.50", "O 80 (In2Ga) 3.12 4.48 4.88 4.54 5.10 0.48", "Zn 63 (4 O) 3.17 -21.3 23.9 24.2 24.3 0.83", "O 98 (In2GaZn2) 3.19 1.75 1.34 1.29 1.38 0.47", "O 140 (InGaZn2) 3.26 2.78 2.76 2.57 2.92 0.79", "O 119 (InZn3) 3.44 2.56 2.54 2.43 2.65 0.46", "O 160 (InZn3) 3.48 -2.97 -2.52 -2.36 -2.72 0.31", "In 23 (5 O) 3.59 196 222 220 236 0.76", "In 17 (6 O) 3.74 -247 -207 -204 -217 0.49", "O 118 (InGaZn) 3.80 -5.36 -5.60 -5.31 -5.86 0.75", "In 19 (6 O) 3.88 183 227 226 236 0.72", "Zn 50 (4 O) 3.91 -19.3 -15.9 -16.2 -16.5 0.59", "O 152 (In4) 3.93 -2.37 -2.38 -2.27 -2.52 0.61", "Zn 53 (4 O) 3.94 21.6 23.4 23.9 24.0 0.86", "O 100 (In2Zn2) 4.00 3.32 3.48 3.21 3.66 0.41"]}, "run_times": ["r²SCAN ground state, with core levels and field gradients, in VASP, 2 runs (162 atoms): 612 to 665 s each on 16 vCPUs (Intel Xeon).", "LAK ground state, with core levels and field gradients, in VASP (162 atoms): 841 s on 16 vCPUs (AMD EPYC).", "HSE06 ground state, with core levels and field gradients, in VASP (162 atoms): 3,474 s on 16 vCPUs (AMD EPYC)."]}